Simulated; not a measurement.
{"step": "CH2CHCCH* + O* → CHCHCCH* + OH*", "face": "Mo(110)", "about": "Part of a network of reactions for the thermal atomic layer deposition of Mo on itself. The slab was cut from the crystal at rev-vdW-DF2's lattice (a = 3.149 Å), and is 6.7 Å thick, with its lowest 50% of atoms held. In rev-vdW-DF2's tests of this slab with Cl, CO and an adatom, a finer k-mesh than the energies' moved an energy of adsorption by up to 0.03 eV (1.5%), a wider cell (where the site was the same) by 0.02 eV (0.8%), and more held layers by 0.02 eV (0.9%), where the percentages are of those energies' mean size. ", "method": "Plane-wave PAW DFT in our DFT code. rev-vdW-DF2 made the structures and vibrations, from starts that learned potentials proposed, and r²SCAN+rVV10, optB88-vdW and RPBE are single points on those structures. optB88-vdW is close kin to rev-vdW-DF2, so their agreement shows little, and RPBE has no dispersion, so it binds large fragments too weakly. A star marks what is adsorbed. Each fragment is alone in its cell on a clean face, where a film that grows is crowded and rough. Energies are electronic, with no zero-point energy unless they say so. The slab is Mo64, with its lowest 32 atoms held, in a cell of 1.12 nm² by 22.5 Å, with a dipole correction. Its k-mesh is 2×2 shifted for structures and 3×3 for energies, which are extrapolated from a Gaussian smearing of 0.2 eV. Each energy had a search for lower electronic states. rev-vdW-DF2's also tested for a magnet, and the other methods have spin only where it found one. Wavenumbers are with the slab held still, so by the reduced mass the stretch of a bond to one of its atoms is too low, by up to about half where that atom is much the lighter. Reactants and products are each at their lowest found, and apart, from runs that aren't among those timed here. Atoms count as bonded within 1.22 times the sum of their covalent radii plus 0.1 Å, and hollows of different stacking aren't told apart.", "search": "The learned potential PET-MAD began 18 scans and 40 guesses with the bonds half made, and refined the lowest, which it also tried at 24 other places. Another learned potential climbed from 32 copies of the lowest tops. DFT tried 3 of the lowest paths, and a lower one may exist. Moves between sites and conformers are taken to be faster than the step. One calculator jumped between all these structures, which is the likely cause of any warning on its trajectory's energy.", "known_errors": ["Against 15 barriers of small molecules on Ru, Rh, Ir and NiAl, derived from measurements (three are those of functionals that match molecular beams, one of them RPBE), the mean absolute error was 0.41 eV (46% of the mean size) in rev-vdW-DF2, 0.50 (55%) in r²SCAN+rVV10, 0.35 (39%) in optB88-vdW and 0.16 (18%) in RPBE. On average rev-vdW-DF2 put the 7 from the gas 0.56 eV (77%) too low, the 5 splittings on the surface 0.29 eV (31%) too low and the 3 recombinations 0.28 eV (22%) too high. In rev-vdW-DF2, 29 differences between them of over 0.2 eV (0.87 on average) were 58% off, and 86% had the right sign. So rev-vdW-DF2 missed our pass mark (0.2 eV and 25%, with differences under 50% off and 85% right in sign). RPBE met it. Trends between faces are barely tested. No measured case had a halogen, a precursor or a large ligand, or was on Mo or a silicide.", "A random 162 steps were searched again on PET-MAD alone, about three times as hard and from another seed. In rev-vdW-DF2 its top was over 0.1 eV lower (about 14% of a typical barrier) in 24, and that much higher in 11. Only 10 of the lower ones were converged saddles that lead to the products, and those were at most 0.5 eV lower.", "As a test of the program alone, VASP made r²SCAN+rVV10 single points on the same structures for 1099 steps of smaller fragments without spin. Its barriers differed from our DFT code's by a mean 0.004 eV (0.6% of their mean size), and by at most 0.03."], "outcome": "The top is a saddle that was converged on DFT's forces, with a negative curvature along its mode. DFT relaxations from its two sides gave the structures before and after it. Those could stop at 0.05 eV/Å, so either may be a shelf and no true minimum.", "top_above_the_reactants_eV": {"rev-vdW-DF2": 1.4, "r²SCAN+rVV10": 1.46, "optB88-vdW": 1.47, "RPBE": 1.48, "range": "0.08 eV, 6% of their mean size (0.07 eV without RPBE)"}, "reaction_energy_eV": {"rev-vdW-DF2": 0.78, "r²SCAN+rVV10": 0.79, "optB88-vdW": 0.79, "RPBE": 0.82, "range": "0.04 eV, 5% of their mean size (0.01 eV without RPBE)", "signs": "agree"}, "rates": {"about": "By transition-state theory, at kT/h over the highest in free energy of the top and the two sides, with no tunnelling, diffusion or count of equivalent paths. Where two fragments meet, a constant is per site, and is to be multiplied by both coverages. The adsorbate's atoms vibrate harmonically on a rigid slab, with imaginary modes and those under 50 cm⁻¹ raised to that, which understates the entropy of what is loosely bound.", "°C": [200, 300, 400], "forward": {"rev-vdW-DF2_zero_point_change_to_the_top_eV": -0.11, "rev-vdW-DF2_prefactor_over_the_top_at_300_°C_per_s": "5.2e+12", "log10_rate_constant_per_s": {"rev-vdW-DF2": [-1.1, 1.3, 3.1], "r²SCAN+rVV10": [-1.7, 0.8, 2.6], "optB88-vdW": [-1.8, 0.7, 2.6], "RPBE": [-1.9, 0.7, 2.5], "range": [0.8, 0.6, 0.6], "range_without_RPBE": [0.7, 0.6, 0.5]}}, "backward": {"rev-vdW-DF2_zero_point_change_to_the_top_eV": -0.1, "rev-vdW-DF2_prefactor_over_the_top_at_300_°C_per_s": "3.2e+12", "log10_rate_constant_per_s": {"rev-vdW-DF2": [7.0, 8.0, 8.6], "r²SCAN+rVV10": [6.5, 7.5, 8.3], "optB88-vdW": [6.3, 7.4, 8.2], "RPBE": [6.6, 7.6, 8.3], "range": [0.7, 0.6, 0.4], "range_without_RPBE": [0.7, 0.6, 0.4]}}}, "in_rev-vdW-DF2": {"apart": {"CH2CHCCH*": "C to 3 Mo (×3); C to 1 Mo; H to 1 Mo", "O*": "O to 3 Mo", "CHCHCCH*": "C to 3 Mo (×3); C to 1 Mo", "OH*": "O to 3 Mo"}, "along_the_path": {"before": {"eV_against_the_top_on_the_structures_mesh": -1.08, "parting_C6–H8_Å": 1.12, "forming_H8–O9_Å": 2.23, "bonded": "C to 3 Mo (×3); C to 1 Mo; O to 3 Mo"}, "top": {"eV_against_the_top_on_the_structures_mesh": 0.0, "parting_C6–H8_Å": 1.55, "forming_H8–O9_Å": 1.21, "bonded": "C to 3 Mo (×3); C to 1 Mo; H to 1 Mo; O to 3 Mo"}, "after": {"eV_against_the_top_on_the_structures_mesh": -0.52, "parting_C6–H8_Å": 2.84, "forming_H8–O9_Å": 0.98, "bonded": "C to 3 Mo (×3); C to 1 Mo; O to 3 Mo"}}, "at_the_top": {"bonds_to_the_slab_Å": {"C1–Mo(s)": [2.19, 2.31, 2.33], "C3–Mo(s)": [2.16, 2.18, 2.41], "C4–Mo(s)": [2.23], "C6–Mo(s)": [2.26, 2.32, 2.45], "H8–Mo(s)": [1.98], "O9–Mo(s)": [2.12, 2.14, 2.17]}, "own_bonds_Å": {"C1–H2": 1.1, "C1–C3": 1.42, "C3–C4": 1.44, "C4–H5": 1.09, "C4–C6": 1.47, "C6–H7": 1.11, "H8–O9": 1.21}, "bader_charge_e": -2.42, "bader_charges_e": {"C1": -0.56, "H2": 0.06, "C3": -0.56, "C4": -0.12, "H5": 0.06, "C6": -0.63, "H7": 0.02, "H8": 0.4, "O9": -1.1}, "work_function_eV": {"clean": 4.84, "with_it": 4.42}, "d_band_centre_of_the_bonded_atoms_when_clean_eV": -0.21, "largest_move_of_a_slab_atom_Å": 0.19, "wavenumbers_cm-1": "1371i 257 263 306 322 346 373 415 446 467 472 533 604 724 759 798 868 1013 1026 1070 1108 1222 1374 1489 2816 2948 3031", "structure_Å": "C1 0.00 0.00 1.64; H2 -0.40 0.24 2.64; C3 1.00 -1.00 1.52; C4 1.83 -1.93 2.23; H5 2.43 -1.65 3.10; C6 1.87 -3.31 1.70; H7 2.59 -3.94 2.28; H8 0.35 -3.53 1.87; O9 -0.75 -3.34 1.42; Mo(s) -0.51 -1.67 0.09; Mo(s) -1.27 0.90 0.09; Mo(s) 1.45 0.86 0.06; Mo(s) 2.43 -1.74 0.08; Mo(s) 0.65 -4.29 0.07; Mo(s) 3.36 -4.30 0.03; Mo(s) -2.14 -4.22 0.07"}}, "run_times": ["a search for a fragment's poses with the learned potential PET-MAD (72 atoms): 120 s on 16 vCPUs (AMD EPYC).", "a search for a step's saddles with the learned potential PET-MAD (73 atoms): 1,197 s on 16 vCPUs (AMD EPYC).", "rev-vdW-DF2 search for a saddle and its ends in our DFT code, with the learned potential PET-MAD choosing the steps (73 atoms): 1,132 s on 16 vCPUs (Intel Xeon).", "rev-vdW-DF2 relaxation of a slab in our DFT code (64 atoms): 29 s on 16 vCPUs (AMD EPYC).", "rev-vdW-DF2 single point on a slab in our DFT code, with a search for lower electronic states, 3 runs (64 to 73 atoms): 19 to 388 s each on 16 vCPUs (AMD EPYC, Intel Xeon).", "r²SCAN+rVV10 single point on a slab in our DFT code, with a search for lower electronic states, 2 runs (64 to 73 atoms): 123 to 145 s each on 16 vCPUs (AMD EPYC).", "optB88-vdW single point on a slab in our DFT code, with a search for lower electronic states, 2 runs (64 to 73 atoms): 37 to 47 s each on 16 vCPUs (AMD EPYC).", "RPBE single point on a slab in our DFT code, with a search for lower electronic states, 2 runs (64 to 73 atoms): 32 to 56 s each on 16 vCPUs (AMD EPYC, Intel Xeon).", "searches for saddles and their ends with a learned potential, and not DFT (73 atoms): 4 s on one shared H100.", "rev-vdW-DF2 force constants of an adsorbate by finite differences in our DFT code, 2 runs (73 atoms): 364 to 445 s each on 16 vCPUs (AMD EPYC)."]}